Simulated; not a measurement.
{"formula": "HfZr5Al3", "space_group": "P6_3/mcm", "property": "orbital make-up of the electronic states", "method": {"name": "r²SCAN, with Löwdin's projections of the states", "program": "our DFT code", "known_error": "In our tests on 61 crystals, our DFT code and VASP agreed within 0.05 eV on a centre and 1 point on a share nine times in ten, but another choice of orbitals often changes a share by 10 to 60% of itself, and typically moves a centre by 0.1 eV, or by 0.3 for an early metal's d and 0.7 for a metal's p."}, "notes": ["Our DFT code projects the states on free atoms' orbitals, made orthogonal by Löwdin's method, and our own script averages over energy, so counts and shares are approximate.", "A shell's centre is the mean energy of the middle 80% of its filled states, over all its element's atoms, and its marks are the means around their 10% and 90% points. Its count includes its share of the bonds, so a formally empty shell has one too.", "Energies are from the Fermi level, and states are counted down to −17 eV. A shell may have gaps between its marks, so its centre is a mean and needn't be a level. Weight in a distant band can pull a mark far out, and the centre too.", "Densities of states are of both spins, and are converged to about 5%, except beside narrow peaks and in dips. Those at the Fermi level are averaged over about 0.1 eV, so beside a steep edge they take in its tail.", "The rest of the states lies in shells that aren't named, such as most elements' outer s, or in no orbital, as between the atoms. Most metals' empty p shells aren't projected on, so their neighbours' counts and shares take in part of that weight.", "These states are calculated without spin–orbit coupling, which would split Hf 5d."], "structure": {"cell": {"a": 8.462, "c": 5.928}, "sites": [["Hf", "2b", 0, 0, 0], ["Zr", "4d", "1/3", "2/3", 0], ["Zr", "6g", 0.3333, 0, 0.25], ["Al", "6g", 0.668, 0, 0.25]], "relaxed_in": "r²SCAN", "starting_structure": "a calculated one from the Alexandria database"}, "values": {"filled_shells": {"Hf 5d": {"electrons_per_atom": 3.0, "centre_eV": -1.46, "lower_mark_eV": -4.2, "upper_mark_eV": -0.3}, "Zr 4d": {"electrons_per_atom": 3.1, "centre_eV": -1.43, "lower_mark_eV": -3.9, "upper_mark_eV": -0.3}, "Al 3p": {"electrons_per_atom": 2.4, "centre_eV": -2.03, "lower_mark_eV": -4.0, "upper_mark_eV": -0.6}}, "states_at_the_fermi_level_per_eV_per_atom": 0.8, "mean_states_per_eV_per_atom_in_ranges_from_the_fermi_level": {"−1.5 to 0 eV": 1.04, "−0.3 to 0 eV": 0.88, "0 to 0.3 eV": 0.86, "0 to 1.5 eV": 0.63}, "shares_at_the_fermi_level_percent": {"Zr 4d": 70, "Hf 5d": 15, "Al 3p": 8, "the rest": 7}, "states_at_the_fermi_level_per_eV_per_atom_of_its_element": {"Hf 5d": 1.1, "Zr 4d": 1.0, "Al 3p": 0.2}}, "ground_state": {"method": "r²SCAN", "program": "our DFT code", "energy_above_hull_meV_per_atom": 25, "magnetic_order": "none"}, "notes_on_the_results": {"notes": ["Within 1.5 eV of the Fermi level the density of states, per eV and atom and averaged over about 0.1 eV, is highest (1.75) at −0.50 eV. It stays above half of that from −0.72 to −0.18 eV. Within 1.5 eV of the Fermi level it is lowest (0.15) at +0.55 eV."]}, "run_times": {"this_property": ["Our DFT code, r²SCAN single point with density of states (18 atoms, 150 k-points, 891-point k-mesh for the density of states): 26 s on 16 vCPUs (AMD EPYC)."]}}